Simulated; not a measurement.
{"formula": "BiSbOS2", "space_group": "P4/nmm", "property": "one free layer's structure and bands, and the energy to peel it off the crystal", "method": {"name": "r²SCAN+rVV10, with HSE06 for the gap that is marked so", "program": "dft", "known_error": "In our tests its exfoliation energies lay within the wide scatter of measurements for three crystals and 35% under the one measurement for a fourth, the gaps of 11 monolayers were on average a fifth narrower than tunnelling spectra give on a substrate (which itself narrows them), and the ionisation energies of three dichalcogenides were within 0.15 eV of the usual values on a substrate, so that with the narrow gaps their affinities came out 0.4 to 0.6 eV too large, while wide-gap BN's ionisation energy was 1.5 eV too small. Those tests were all without HSE06."}, "notes": ["The layer's other figures leave out spin–orbit coupling.", "The layer was relaxed with about 14 Å of vacuum between its images, keeping its symmetry, and wasn't tested for distortions or unstable vibrations. Its cell is converged to about 0.3% by its stress, with any steps made between relaxations in fixed cells.", "The space group and the ground state are the bulk crystal's, as are the sizes of the errors in the later notes, though their warnings about the method hold for the layer too.", "The remaining notes are on the crystal's structure and ground state.", "The ground state's two gaps alone don't show whether spin–orbit coupling has inverted the bands.", "Without spin–orbit coupling, the gap in r²SCAN+rVV10 of a compound of Pb, Bi or Po can be far wider than the real one, as it is in PbTe and Bi₂Te₃.", "With spin–orbit coupling a gap in r²SCAN+rVV10 is usually too narrow, unless the bands are inverted, so it needn't be nearer the real one than the gap without."], "caution": "Some of these results are doubtful; see the notes after them.", "values": {"exfoliation_energy_meV_per_Å2": 31.1, "exfoliation_energy_meV_per_atom": 47, "layer_band_gap_eV": 0.51, "layer_gap_is_direct": true, "layer_valence_top_at": "X", "layer_conduction_bottom_at": "X", "layer_band_gap_hse06_eV": 0.67, "layer_band_gap_with_spin_orbit_eV": 0.37, "layer_ionisation_energy_eV": 4.82, "layer_electron_affinity_eV": 4.31, "layer_magnetic_order": "none", "layer_thickness_between_outermost_nuclei_Å": 10.45, "layer_strain_when_freed_percent": 0.0, "layer_spacing_in_the_crystal_Å": 13.7, "shortest_contact_between_layers_Å": 3.41}, "structure": {"free_layer": {"layer_group_in_its_standard_setting": "p4/nmm", "cell": {"a": 3.894, "b": 3.894, "gamma": 90.0}, "columns": ["element", "x", "y", "height_Å"], "atoms": [["Bi", 0.5, 0.5, -1.271], ["Bi", 0.0, 0.0, 1.271], ["Sb", 0.0, 0.0, -5.001], ["Sb", 0.5, 0.5, 5.001], ["O", 0.0, 0.5, 0.0], ["O", 0.5, 0.0, 0.0], ["S", 0.5, 0.5, -5.224], ["S", 0.0, 0.0, -2.616], ["S", 0.5, 0.5, 2.616], ["S", 0.0, 0.0, 5.224]], "relaxed_in": "r²SCAN+rVV10"}, "bulk_crystal": {"origin_choice": 2, "cell": {"a": 3.894, "c": 13.697}, "sites": [["Bi", "2c", 0.25, 0.25, 0.0927], ["Sb", "2c", 0.25, 0.25, 0.6332], ["O", "2a", 0.75, 0.25, 0], ["S", "2c", 0.25, 0.25, 0.3842], ["S", "2c", 0.25, 0.25, 0.8083]], "relaxed_in": "r²SCAN+rVV10", "starting_structure": "a calculated one from the Alexandria database"}}, "ground_state": {"method": "r²SCAN+rVV10", "program": "dft", "energy_above_hull_meV_per_atom": 29, "magnetic_order": "none"}, "notes_on_the_results": {"notes": ["Where the edges lie is less sure than the gap, since other valleys may come close.", "In HSE06, by the DFT code, at the same positions and without spin–orbit coupling, the layer's gap is 0.67 eV, direct or nearly so. The crystal's gap in HSE06 is 0.48 eV.", "In the DFT code's r²SCAN+rVV10, the layer's gap is 0.37 eV with spin–orbit coupling and 0.51 eV without. The gaps alone don't show whether it has inverted the bands.", "The shortest contact between the crystal's layers is Sb–S, which may be partly a chemical bond, unlike those in the van der Waals crystals of our tests."]}, "run_times": {"this_property": ["r²SCAN+rVV10 single point, 7 runs (10 atoms): from 10 s to 17 s (both of those: 192 k-points) on 4 vCPUs (AMD EPYC), summing to 87 s.", "r²SCAN+rVV10 single point (10 atoms, 192 k-points): 9 s on 16 vCPUs (AMD EPYC).", "r²SCAN+rVV10 relaxation in a fixed cell, 2 runs (10 atoms, 64 k-points, cell with vacuum): 11 s (5 steps) and 13 s (6 steps) on 16 vCPUs.", "r²SCAN+rVV10 single point with band energies, 2 runs (10 atoms, 64 k-points, bands at 62 k-points, cell with vacuum): 11 s each on 16 vCPUs (AMD EPYC).", "r²SCAN+rVV10 single point with band energies, 4 runs (10 atoms, 64 k-points, cell with vacuum): from 12 s (bands at 7 k-points) to 13 s (bands at 15 k-points) on 4 vCPUs (AMD EPYC), summing to 51 s.", "HSE06 single point with band energies, 3 runs (10 atoms): from 24 s (50 k-points, bands at 1 k-point) to 28 s (98 k-points, bands at 2 k-points) on 16 vCPUs (AMD EPYC), summing to 79 s.", "r²SCAN+rVV10+SOC single point with band energies, 2 runs (10 atoms, 49 k-points, cell with vacuum): 10 s (bands at 11 k-points) and 11 s (with a search for the band edges over many further k-points) on 16 vCPUs (AMD EPYC).", "Together these used 51 vCPU-minutes."]}}